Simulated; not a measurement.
{"formula": "MnTi3V2(PO4)6", "space_group": "R3", "property": "dielectric response", "method": {"name": "r²SCAN+U (U = 1.7 eV on Mn, 1.4 eV on Ti and 1 eV on V) finite displacements for the vibrations and the Born charges, by forces and Berry phases, and HSE06 perturbation theory for the electronic permittivity, at 0 K, in its magnetic order", "program": "dft", "known_error": "In our tests of this method on magnetic insulators in which HSE06 gave a value, most of them with a U, the electronic permittivity was typically 5% from the measured one (12 crystals, whose mean errors reached 10%), and the static one typically 7% (15, many measured at room temperature, whose mean errors reached 21%)."}, "notes": ["Perturbation theory here doesn't take r²SCAN with spin, so the electronic permittivity is HSE06's, on the same structure.", "The indices and the reflectance, at normal incidence, hold well below the gap and above the vibrations, and the polarisability is by Clausius and Mossotti's relation. A single permittivity is a mean over directions, and the single index and the reflectance follow from the mean electronic permittivity. The principal indices are listed lowest first, and the birefringence is their spread.", "Tensors have x along a and y in the plane of a and b, and a Born tensor is that of the atom at its site's listed position, with a row for each direction of the field. An element's sites are numbered in the structure's order.", "The listed frequencies are harmonic, at Γ and transverse, with each degenerate set given once. Stability away from Γ wasn't calculated.", "The static permittivity is for a cell that keeps its shape, so it leaves out any part from a piezoelectric strain.", "The remaining notes are on the crystal's structure and ground state.", "In our tests on oxides, the gap in r²SCAN with a U missed measured ones by 0.5 eV on average, and was about as often too wide as too narrow.", "r²SCAN+U can choose the wrong magnetic order, or give one to a crystal that really has none."], "caution": "Some of these results are doubtful; see the notes after them.", "values": {"static_permittivity": 10.6, "electronic_permittivity": 3.5, "ionic_permittivity": 7.11, "refractive_index": 1.87, "principal_refractive_indices": [1.822, 1.822, 1.962], "birefringence": 0.14, "reflectance_below_the_gap": 0.092, "electronic_polarisability_Å3_per_formula_unit": 48.0, "static_permittivity_tensor": [[10.3, 0, 0], [0, 10.3, 0], [0, 0, 11.2]], "electronic_permittivity_tensor": [[3.32, 0, 0], [0, 3.32, 0], [0, 0, 3.85]], "born_charges_e": [{"site": "Mn", "mean": 2.69, "tensor": [[2.59, 0.09, 0], [-0.09, 2.59, 0], [0, 0, 2.88]]}, {"site": "Ti1", "mean": 5.74, "tensor": [[5.69, -0.3, 0], [0.3, 5.69, 0], [0, 0, 5.84]]}, {"site": "Ti2", "mean": 5.6, "tensor": [[5.39, -0.35, 0], [0.35, 5.39, 0], [0, 0, 6.0]]}, {"site": "Ti3", "mean": 5.69, "tensor": [[5.25, 0.17, 0], [-0.17, 5.25, 0], [0, 0, 6.57]]}, {"site": "V1", "mean": 2.03, "tensor": [[1.85, -0.15, 0], [0.15, 1.85, 0], [0, 0, 2.39]]}, {"site": "V2", "mean": 1.97, "tensor": [[2.09, 0.13, 0], [-0.13, 2.09, 0], [0, 0, 1.72]]}, {"site": "P1", "mean": 4.29, "tensor": [[4.61, 0.22, 0.6], [0.05, 4.72, 0.64], [-0.39, 1.04, 3.54]]}, {"site": "P2", "mean": 4.67, "tensor": [[5.17, -0.17, 0.07], [-0.43, 4.09, 0.3], [0.8, -0.01, 4.73]]}, {"site": "O1", "mean": -2.29, "tensor": [[-1.66, 1.1, -0.99], [0.99, -2.87, 1.67], [-0.96, 1.51, -2.35]]}, {"site": "O2", "mean": -2.36, "tensor": [[-1.4, 0.73, 0.68], [0.88, -2.61, -1.35], [1.14, -2.06, -3.07]]}, {"site": "O3", "mean": -2.01, "tensor": [[-1.45, 0.89, 0.07], [1.01, -3.22, -0.37], [0.24, -0.52, -1.35]]}, {"site": "O4", "mean": -2.19, "tensor": [[-2.17, 1.47, -0.22], [1.15, -2.49, 0.21], [-0.29, 0.25, -1.92]]}, {"site": "O5", "mean": -1.66, "tensor": [[-1.38, -0.33, 0.22], [-0.22, -1.73, 0.4], [0.36, 0.47, -1.87]]}, {"site": "O6", "mean": -1.98, "tensor": [[-2.91, 0.15, 0.33], [0.41, -1.15, -0.01], [0.76, -0.11, -1.89]]}, {"site": "O7", "mean": -2.21, "tensor": [[-3.1, 0.19, 1.5], [0.16, -1.04, -0.09], [1.55, -0.05, -2.48]]}, {"site": "O8", "mean": -2.14, "tensor": [[-1.45, -0.97, -0.24], [-0.99, -3.19, -0.33], [-0.3, -0.37, -1.8]]}], "infrared_active_frequencies_cm-1": [97, 101, 106, 122, 141, 142, 159, 166, 168, 176, 183, 198, 202, 211, 216, 226, 228, 245, 251, 257, 261, 267, 281, 284, 291, 292, 307, 318, 333, 335, 365, 370, 372, 381, 388, 429, 434, 444, 445, 449, 465, 477, 532, 541, 544, 553, 554, 559, 569, 578, 634, 654, 668, 687, 911, 935, 940, 954, 963, 989, 996, 1016, 1048, 1049, 1091, 1108, 1137, 1157, 1211, 1252], "permittivity_that_each_adds": [0.04, 0.0, 0.0, 0.02, 0.01, 0.09, 0.21, 0.03, 0.06, 0.02, 0.11, 0.04, 0.0, 0.01, 0.0, 0.25, 0.14, 0.02, 0.05, 0.01, 0.0, 0.15, 0.3, 0.21, 0.3, 0.11, 0.02, 0.74, 0.35, 0.64, 0.1, 1.06, 0.0, 0.19, 0.44, 0.0, 0.03, 0.0, 0.04, 0.01, 0.02, 0.0, 0.01, 0.01, 0.02, 0.0, 0.0, 0.01, 0.01, 0.01, 0.08, 0.0, 0.0, 0.0, 0.31, 0.24, 0.07, 0.15, 0.03, 0.0, 0.01, 0.0, 0.07, 0.01, 0.08, 0.02, 0.05, 0.03, 0.02, 0.03], "other_optical_frequencies_cm-1": [], "highest_polar_longitudinal_frequency_cm-1": 1287}, "structure": {"cell": {"a": 8.615, "c": 20.66}, "sites": [["Mn", "3a", 0, 0, -0.0012], ["Ti", "3a", 0, 0, 0.2091], ["Ti", "3a", 0, 0, 0.5015], ["Ti", "3a", 0, 0, 0.7125], ["V", "3a", 0, 0, 0.357], ["V", "3a", 0, 0, 0.8561], ["P", "9b", 0.0355, 0.3679, 0.7703], ["P", "9b", 0.0438, 0.6725, 0.2717], ["O", "9b", 0.0028, 0.1892, 0.163], ["O", "9b", -0.001, 0.8083, 0.6666], ["O", "9b", 0.0206, 0.1819, 0.78], ["O", "9b", 0.0181, 0.8375, 0.279], ["O", "9b", 0.1185, 0.4544, 0.7079], ["O", "9b", 0.1624, 0.6963, 0.5918], ["O", "9b", 0.1687, 0.7034, 0.2143], ["O", "9b", 0.1608, 0.4928, 0.1032]], "relaxed_in": "r²SCAN+U (U = 1.7 eV on Mn, 1.4 eV on Ti and 1 eV on V)", "starting_structure": "a calculated one from the Materials Project"}, "ground_state": {"method": "r²SCAN+U", "program": "dft", "energy_above_hull_meV_per_atom": 28, "magnetic_order": "ferrimagnetic", "kind_of_order_is_decided_in_this_method": false}, "notes_on_the_results": {"notes": ["Of the 7.11 that the ions add to the mean permittivity, 1.06 comes from the vibration at 370 cm⁻¹ (kinetic energy 61% O and 36% Ti), 0.74 from that at 318 cm⁻¹ (59% O, 19% Mn and 10% P) and 0.64 from that at 335 cm⁻¹ (53% O, 24% Ti and 13% V). The lowest vibration that adds 0.1 or more is at 159 cm⁻¹ (47% O, 17% V, 15% Ti and 12% P), and adds 0.21. The polar vibrations' mean frequency, weighted by what each adds and taken over inverse squares, is 307 cm⁻¹. That leaves out those under 142 cm⁻¹, which together add only 0.07.", "The lowest optical vibration's kinetic energy is 80% O and 11% P, and the highest one's 63% O and 37% P.", "Where the gap without exact exchange is narrow or closed, as it is here, HSE06's electronic permittivity can be far off.", "For comparison, the crystal was relaxed again and calculated wholly in PBEsol, with a U of 3.9 eV on Mn and 2.4 eV on V. Its volume there is 0.2% smaller. Its gap on the k-mesh is then 0.88 eV. That gives a mean electronic permittivity of 4.27 and a static one of 12.0, with the lowest vibration at 97 cm⁻¹. That relaxation, and any run in PBEsol with phonons or Berry phases, count in this record's times, but not in its values.", "The remaining notes are on the crystal's structure and ground state.", "The magnetic order is undecided, since the lowest states are too close to rank with confidence.", "The gap depends on the order: in r²SCAN+U and on the same k-points, another state, with opposed spins and no net moment, has a gap that is 0.05 eV wider."]}, "run_times": {"this_property": ["r²SCAN+U finite-difference Γ-point phonons with their ground state (36 atoms, 4×4×4 k-mesh, spin-polarised): 80 min on 16 vCPUs (Intel Xeon).", "r²SCAN+U single point with Berry-phase polarisation, 73 runs (36 atoms, 5×5×5 k-mesh, spin-polarised): 48 s to 5.3 min each on 16 vCPUs, summing to 3.3 h.", "HSE06 single point (36 atoms, 3×3×3 k-mesh, spin-polarised): 1.8 min on 16 vCPUs (Intel Xeon).", "HSE06 DFPT permittivity and Born charges with their ground state (36 atoms, 3×3×3 k-mesh, further k-points of its own for the field's response, spin-polarised): 15 min on 32 vCPUs (Intel Xeon).", "PBEsol+U single point (36 atoms, 3×3×3 k-mesh, spin-polarised): 67 s on 4 vCPUs (Intel Xeon).", "PBEsol+U single point, 2 runs (36 atoms, spin-polarised): 39 s (98 k-points) and 75 s (128 k-points) on 16 vCPUs (Intel Xeon).", "PBEsol+U relaxation (36 atoms, 50 k-points, spin-polarised, 7 steps): 50 s on 16 vCPUs (Intel Xeon).", "PBEsol+U single point with band energies, 3 runs (36 atoms, 98 k-points, spin-polarised): from 50 s (bands at 12 k-points) to 83 s (bands at 72 k-points) on 16 vCPUs (Intel Xeon), summing to 3.2 min.", "PBEsol+U DFPT Γ-point phonons, permittivity and Born charges with their ground state (36 atoms, 4×4×4 k-mesh, further k-points of its own for the field's response, spin-polarised): 14 min on 16 vCPUs (Intel Xeon).", "Together these used 89 vCPU-hours."]}}